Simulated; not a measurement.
{"material": "amorphous Y₀.₆Hf₀.₄O₁.₇ on Ge", "family": "amorphous insulators on silicon, germanium and other cubic channels", "design": {"channel": "Ge", "host": "Y", "guest": "Hf", "share": 0.4, "nitrogen": 0}, "what": "one periodic stack of amorphous Y₀.₆Hf₀.₄O₁.₇ and Ge(001), with two interfaces", "formula": "Hf17Y26Ge88O89", "method": "A stack is periodic, with two abrupt interfaces on Ge(001), and has no native oxide, interlayer, hydrogen or fixed charge. The insulator has just enough extra anions to take the electrons of the faces' cut bonds. The insulator was melted and quenched between the faces by the learned potential PET-MAD, with every mass set to 25 u, under restraints that keep the channel whole, its back bonds free of anions, the anions apart and the film unpolarised. Then r²SCAN relaxed it for up to about eight steps at one k-point, with the channel's inner planes held, and lined up the two sides by the potentials at their atoms. The insulator's edges are medians over 6 cells of the glass alone, which PET-MAD quenched and r²SCAN relaxed. They are from PBE0 with 1/ε∞ of exact exchange, in one snapshot of PET-MAD's zero-point and 300 K vibrations. The channel's edges are HSE06's at r²SCAN's lattice, with the valence edge raised as spin–orbit coupling raises r²SCAN's. The code is our DFT code, but for the channel's lattice and spin–orbit shift and the glass's ε∞, which are VASP's.", "check_against_measurements": {"summary": "This method failed its check, against internal photoemission from one group on 12 channels and photoemission from seven groups on silicon. Between channels, a change in the insulator's conduction edge over the channel's valence edge was 0.68 eV off (root mean square), where 0.5 was allowed and predicting no change gives 0.70. A change of insulator was 0.69 eV off for electrons, against 0.64, and 0.87 for holes, against 0.92. Without silica, both were about twice as far off as predicting no change. Against internal photoemission, the conduction edges of insulators other than silica lay 0.5 eV too low on silicon, on average, and 0.5 eV too high on germanium. Barriers for holes were 0.7 eV too high on average, and Al₂O₃'s and HfO₂'s on silicon 0.9 to 2.3 eV too high. Nine of the alloy channels weren't compared, SiGe among them. The channel's gap, which the barrier for electrons subtracts, is unchecked, as are the density, the permittivity and the bonds.", "properties": {}}, "caveats": ["The potential feels no long-range field, and it sets where the ions near the interface end up, and so the interface's dipole. Melting eight pairs again in r²SCAN moved their mean barriers by up to 0.7 eV, and the standard errors leave that out.", "A stack has a gap if r²SCAN gives it over 0.3 eV at its one k-point. The others are averaged in, and the mean is unsound if they are the majority.", "By our own rule, a cell is partly crystallised if its cations' strongest Bragg peak is over half a perfect crystal's. Glassy ones have 0.15 to 0.4 of it, and some lie between.", "The hybrid's gaps of these glasses can miss those of real films by about 2 eV either way. Silica's is 9.9 eV against a measured 8.9 (Afanas'ev and Stesmans, 2000)."], "this_stack": {"electron_barrier_ev": 2.54, "hole_barrier_ev": 2.838, "r2scan_gap_at_one_k_point_ev": 0.985}, "mean_of_all_stacks": {"electron_barrier_ev": 2.687, "hole_barrier_ev": 2.691, "percent_with_a_gap": 90.0}, "partly_crystallised": false, "strongest_bragg_peak_of_the_cations": 0.211, "mean_atom_of_the_channel_faces": {"bonds_to_insulator_anions": 2.062, "bonds_to_insulator_cations": 0.0, "bonds_along_the_face": 0.0, "share_with_under_four_bonds": 0.0}, "largest_force_left_ev_angstrom": 0.285, "quench_ps": 13.8, "structure_from_learned_potential": {"lattice_angstrom": [[11.361, 0.0, 0.0], [0.0, 11.361, 0.0], [0.0, 0.0, 30.515]], "sites_fractional": [["Ge", 0.0319, 0.026, 0.4658], ["Ge", 0.2444, 0.2312, 0.456], ["Ge", 0.993, 0.4877, 0.4683], ["Ge", 0.2815, 0.7872, 0.4637], ["Ge", 0.4935, 0.9941, 0.4719], ["Ge", 0.7769, 0.288, 0.4634], ["Ge", 0.5207, 0.5242, 0.4636], ["Ge", 0.7377, 0.7239, 0.4758], ["Ge", 0.1263, 0.3798, 0.4181], ["Ge", 0.3884, 0.1181, 0.4162], ["Ge", 0.1325, 0.8847, 0.4182], ["Ge", 0.3807, 0.636, 0.4187], ["Ge", 0.6326, 0.3871, 0.4167], ["Ge", 0.8809, 0.1319, 0.4218], ["Ge", 0.6337, 0.8738, 0.427], ["Ge", 0.8762, 0.6259, 0.4231], ["Ge", 0.0018, 0.2527, 0.3724], ["Ge", 0.2553, 0.0026, 0.3704], ["Ge", 0.0017, 0.7521, 0.3755], ["Ge", 0.254, 0.5054, 0.3735], ["Ge", 0.5063, 0.2548, 0.3728], ["Ge", 0.7526, 0.0013, 0.3767], ["Ge", 0.5091, 0.7579, 0.3738], ["Ge", 0.7571, 0.509, 0.3714], ["Ge", 0.125, 0.125, 0.3258], ["Ge", 0.375, 0.375, 0.3258], ["Ge", 0.125, 0.625, 0.3258], ["Ge", 0.375, 0.875, 0.3258], ["Ge", 0.625, 0.125, 0.3258], ["Ge", 0.875, 0.375, 0.3258], ["Ge", 0.625, 0.625, 0.3258], ["Ge", 0.875, 0.875, 0.3258], ["Ge", 0.0, 0.0, 0.2792], ["Ge", 0.25, 0.25, 0.2792], ["Ge", 0.0, 0.5, 0.2792], ["Ge", 0.25, 0.75, 0.2792], ["Ge", 0.5, 0.0, 0.2792], ["Ge", 0.75, 0.25, 0.2792], ["Ge", 0.5, 0.5, 0.2792], ["Ge", 0.75, 0.75, 0.2792], ["Ge", 0.125, 0.375, 0.2327], ["Ge", 0.375, 0.125, 0.2327], ["Ge", 0.125, 0.875, 0.2327], ["Ge", 0.375, 0.625, 0.2327], ["Ge", 0.625, 0.375, 0.2327], ["Ge", 0.875, 0.125, 0.2327], ["Ge", 0.625, 0.875, 0.2327], ["Ge", 0.875, 0.625, 0.2327], ["Ge", 0.0, 0.25, 0.1862], ["Ge", 0.25, 0.0, 0.1862], ["Ge", 0.0, 0.75, 0.1862], ["Ge", 0.25, 0.5, 0.1862], ["Ge", 0.5, 0.25, 0.1862], ["Ge", 0.75, 0.0, 0.1862], ["Ge", 0.5, 0.75, 0.1862], ["Ge", 0.75, 0.5, 0.1862], ["Ge", 0.125, 0.125, 0.1396], ["Ge", 0.375, 0.375, 0.1396], ["Ge", 0.125, 0.625, 0.1396], ["Ge", 0.375, 0.875, 0.1396], ["Ge", 0.625, 0.125, 0.1396], ["Ge", 0.875, 0.375, 0.1396], ["Ge", 0.625, 0.625, 0.1396], ["Ge", 0.875, 0.875, 0.1396], ["Ge", 0.0096, 0.9925, 0.0894], ["Ge", 0.2592, 0.2412, 0.0906], ["Ge", 0.9994, 0.5007, 0.0972], ["Ge", 0.2555, 0.7494, 0.0884], ["Ge", 0.4975, 0.0046, 0.0898], ["Ge", 0.7532, 0.2455, 0.0936], ["Ge", 0.5003, 0.4987, 0.0889], ["Ge", 0.7464, 0.7565, 0.0905], ["Ge", 0.1257, 0.377, 0.0539], ["Ge", 0.3927, 0.1326, 0.0352], ["Ge", 0.1384, 0.8746, 0.0359], ["Ge", 0.3826, 0.6284, 0.0377], ["Ge", 0.6235, 0.3582, 0.0455], ["Ge", 0.8841, 0.1255, 0.0474], ["Ge", 0.6279, 0.8906, 0.0407], ["Ge", 0.8785, 0.6229, 0.0511], ["Ge", 0.9947, 0.2717, 0.0046], ["Ge", 0.2927, 0.9757, 0.9829], ["Ge", 0.0144, 0.7181, 0.999], ["Ge", 0.2159, 0.5105, 0.0031], ["Ge", 0.5498, 0.2383, 0.9785], ["Ge", 0.7492, 0.0336, 0.9945], ["Ge", 0.5094, 0.7706, 0.9884], ["Ge", 0.7763, 0.4732, 0.0076], ["O", 0.2617, 0.8584, 0.6547], ["O", 0.9686, 0.3701, 0.8872], ["O", 0.7351, 0.3114, 0.7129], ["Y", 0.2322, 0.5502, 0.5435], ["O", 0.3957, 0.56, 0.719], ["Y", 0.8495, 0.2296, 0.9148], ["O", 0.0895, 0.5521, 0.7735], ["O", 0.7092, 0.0799, 0.7826], ["Y", 0.9609, 0.5822, 0.7181], ["O", 0.293, 0.758, 0.7767], ["Y", 0.9001, 0.0503, 0.8207], ["O", 0.6439, 0.2174, 0.5957], ["O", 0.0339, 0.3956, 0.7051], ["O", 0.5198, 0.3784, 0.9544], ["O", 0.0976, 0.5931, 0.9752], ["O", 0.793, 0.7491, 0.5272], ["O", 0.3889, 0.8551, 0.9621], ["Y", 0.1429, 0.9469, 0.8709], ["O", 0.0139, 0.1697, 0.5604], ["Y", 0.1905, 0.0515, 0.6558], ["Y", 0.3668, 0.6264, 0.6549], ["Y", 0.1559, 0.8592, 0.7458], ["Y", 0.8987, 0.2164, 0.7049], ["Y", 0.6753, 0.3847, 0.6465], ["O", 0.0073, 0.7917, 0.7003], ["O", 0.9878, 0.171, 0.7689], ["O", 0.7028, 0.1778, 0.971], ["O", 0.8803, 0.311, 0.6334], ["Hf", 0.16, 0.1443, 0.7833], ["Hf", 0.7047, 0.447, 0.755], ["O", 0.1436, 0.132, 0.4849], ["O", 0.1949, 0.0404, 0.7286], ["O", 0.312, 0.2721, 0.5052], ["O", 0.0553, 0.5573, 0.5129], ["O", 0.4926, 0.1349, 0.9399], ["Y", 0.9312, 0.5425, 0.9193], ["O", 0.9696, 0.8787, 0.8746], ["O", 0.7529, 0.7443, 0.636], ["O", 0.3796, 0.1177, 0.6657], ["O", 0.1838, 0.2276, 0.6283], ["O", 0.2632, 0.7826, 0.8729], ["Hf", 0.3947, 0.1001, 0.8883], ["O", 0.0036, 0.03, 0.6448], ["O", 0.5196, 0.6902, 0.839], ["O", 0.481, 0.9408, 0.8722], ["O", 0.0047, 0.1262, 0.8706], ["O", 0.4244, 0.6007, 0.9175], ["Y", 0.3136, 0.8425, 0.5715], ["Hf", 0.371, 0.2881, 0.6365], ["O", 0.8908, 0.3808, 0.9801], ["O", 0.38, 0.8932, 0.4915], ["Y", 0.2267, 0.463, 0.7315], ["O", 0.1836, 0.0076, 0.5777], ["O", 0.4783, 0.3992, 0.5933], ["Y", 0.1899, 0.6202, 0.8365], ["O", 0.1424, 0.3068, 0.8172], ["O", 0.757, 0.5336, 0.6936], ["O", 0.3678, 0.1958, 0.5795], ["Hf", 0.102, 0.7277, 0.6448], ["O", 0.8393, 0.5625, 0.7757], ["O", 0.9879, 0.9497, 0.5117], ["Y", 0.0727, 0.3959, 0.6341], ["Hf", 0.6202, 0.0064, 0.8339], ["O", 0.2564, 0.0249, 0.9277], ["Hf", 0.5515, 0.5492, 0.5728], ["O", 0.7282, 0.3772, 0.8927], ["O", 0.4268, 0.6694, 0.576], ["O", 0.5823, 0.7525, 0.9365], ["O", 0.4687, 0.4653, 0.5141], ["O", 0.9818, 0.8188, 0.6036], ["O", 0.2138, 0.6685, 0.5992], ["Hf", 0.3738, 0.4326, 0.9181], ["O", 0.8005, 0.9672, 0.9459], ["O", 0.5399, 0.0649, 0.5198], ["O", 0.61, 0.614, 0.7565], ["Hf", 0.4339, 0.7685, 0.8899], ["Y", 0.9704, 0.4342, 0.8165], ["Hf", 0.8325, 0.8283, 0.9057], ["Y", 0.6276, 0.0274, 0.5908], ["O", 0.5035, 0.023, 0.7285], ["O", 0.1762, 0.6302, 0.6916], ["O", 0.8212, 0.0415, 0.7077], ["O", 0.6311, 0.9681, 0.6614], ["O", 0.8192, 0.0348, 0.5833], ["O", 0.014, 0.5864, 0.859], ["Y", 0.8534, 0.6566, 0.5859], ["Y", 0.506, 0.2657, 0.5378], ["O", 0.3311, 0.2654, 0.8921], ["O", 0.4594, 0.9306, 0.6034], ["O", 0.5079, 0.1615, 0.8377], ["O", 0.0836, 0.964, 0.8002], ["O", 0.9912, 0.5859, 0.6351], ["O", 0.0314, 0.208, 0.9542], ["Y", 0.3542, 0.3463, 0.823], ["O", 0.3035, 0.2623, 0.7566], ["O", 0.7511, 0.5542, 0.9595], ["O", 0.619, 0.6229, 0.4921], ["O", 0.1625, 0.3808, 0.5658], ["Hf", 0.6535, 0.6813, 0.6856], ["O", 0.7719, 0.6664, 0.8782], ["Y", 0.8647, 0.8969, 0.6645], ["O", 0.9346, 0.7348, 0.9492], ["Hf", 0.4538, 0.9422, 0.6696], ["O", 0.2464, 0.4647, 0.873], ["O", 0.7554, 0.8991, 0.8493], ["O", 0.7492, 0.8055, 0.7225], ["Hf", 0.431, 0.6506, 0.7724], ["O", 0.2544, 0.0932, 0.8398], ["O", 0.2381, 0.7293, 0.5137], ["Hf", 0.194, 0.2061, 0.5585], ["Y", 0.8325, 0.2338, 0.5705], ["O", 0.5077, 0.3189, 0.6773], ["O", 0.5603, 0.5735, 0.6416], ["O", 0.5591, 0.3515, 0.781], ["Hf", 0.6716, 0.967, 0.7332], ["O", 0.7024, 0.2562, 0.5119], ["O", 0.7824, 0.3565, 0.8048], ["O", 0.6027, 0.8766, 0.7878], ["O", 0.5084, 0.4118, 0.8653], ["Hf", 0.6443, 0.2982, 0.8427], ["Y", 0.1311, 0.2673, 0.8914], ["Y", 0.6243, 0.547, 0.9072], ["O", 0.3321, 0.5231, 0.7965], ["O", 0.273, 0.4308, 0.6556], ["Hf", 0.9965, 0.9925, 0.5764], ["O", 0.7382, 0.1445, 0.8627], ["Y", 0.7091, 0.722, 0.8084], ["Y", 0.4822, 0.2129, 0.734], ["O", 0.7236, 0.5068, 0.582], ["O", 0.892, 0.3763, 0.4886], ["O", 0.2478, 0.4046, 0.9626], ["O", 0.4901, 0.7718, 0.6896]]}, "structure_after_r2scan": {"lattice_angstrom": [[11.361, 0.0, 0.0], [0.0, 11.361, 0.0], [0.0, 0.0, 30.515]], "sites_fractional": [["Ge", 0.024, 0.0219, 0.4656], ["Ge", 0.2336, 0.2298, 0.457], ["Ge", 0.9694, 0.4921, 0.4734], ["Ge", 0.2646, 0.7682, 0.4617], ["Ge", 0.4763, 0.9811, 0.4694], ["Ge", 0.7688, 0.2776, 0.4644], ["Ge", 0.5219, 0.5092, 0.4616], ["Ge", 0.7175, 0.7263, 0.4736], ["Ge", 0.1165, 0.3847, 0.4233], ["Ge", 0.3769, 0.1179, 0.4166], ["Ge", 0.1253, 0.8804, 0.4178], ["Ge", 0.3757, 0.6226, 0.4195], ["Ge", 0.6334, 0.3785, 0.415], ["Ge", 0.8768, 0.129, 0.4218], ["Ge", 0.6216, 0.8721, 0.4247], ["Ge", 0.8646, 0.6272, 0.4238], ["Ge", 0.9997, 0.2534, 0.3735], ["Ge", 0.2505, 0.998, 0.37], ["Ge", 0.996, 0.7485, 0.3745], ["Ge", 0.247, 0.4991, 0.3735], ["Ge", 0.5016, 0.2501, 0.3721], ["Ge", 0.7493, 0.9994, 0.3755], ["Ge", 0.5013, 0.7506, 0.3734], ["Ge", 0.7552, 0.5056, 0.3707], ["Ge", 0.125, 0.125, 0.3258], ["Ge", 0.375, 0.375, 0.3258], ["Ge", 0.125, 0.625, 0.3258], ["Ge", 0.375, 0.875, 0.3258], ["Ge", 0.625, 0.125, 0.3258], ["Ge", 0.875, 0.375, 0.3258], ["Ge", 0.625, 0.625, 0.3258], ["Ge", 0.875, 0.875, 0.3258], ["Ge", 0.0, 0.0, 0.2792], ["Ge", 0.25, 0.25, 0.2792], ["Ge", 0.0, 0.5, 0.2792], ["Ge", 0.25, 0.75, 0.2792], ["Ge", 0.5, 0.0, 0.2792], ["Ge", 0.75, 0.25, 0.2792], ["Ge", 0.5, 0.5, 0.2792], ["Ge", 0.75, 0.75, 0.2792], ["Ge", 0.125, 0.375, 0.2327], ["Ge", 0.375, 0.125, 0.2327], ["Ge", 0.125, 0.875, 0.2327], ["Ge", 0.375, 0.625, 0.2327], ["Ge", 0.625, 0.375, 0.2327], ["Ge", 0.875, 0.125, 0.2327], ["Ge", 0.625, 0.875, 0.2327], ["Ge", 0.875, 0.625, 0.2327], ["Ge", 0.0, 0.25, 0.1862], ["Ge", 0.25, 0.0, 0.1862], ["Ge", 0.0, 0.75, 0.1862], ["Ge", 0.25, 0.5, 0.1862], ["Ge", 0.5, 0.25, 0.1862], ["Ge", 0.75, 0.0, 0.1862], ["Ge", 0.5, 0.75, 0.1862], ["Ge", 0.75, 0.5, 0.1862], ["Ge", 0.125, 0.125, 0.1396], ["Ge", 0.375, 0.375, 0.1396], ["Ge", 0.125, 0.625, 0.1396], ["Ge", 0.375, 0.875, 0.1396], ["Ge", 0.625, 0.125, 0.1396], ["Ge", 0.875, 0.375, 0.1396], ["Ge", 0.625, 0.625, 0.1396], ["Ge", 0.875, 0.875, 0.1396], ["Ge", 0.0064, 0.9944, 0.0907], ["Ge", 0.2566, 0.2433, 0.0914], ["Ge", 0.9972, 0.5023, 0.0978], ["Ge", 0.253, 0.7501, 0.0889], ["Ge", 0.4939, 0.0068, 0.0913], ["Ge", 0.7493, 0.2489, 0.0946], ["Ge", 0.499, 0.4987, 0.0903], ["Ge", 0.7449, 0.7572, 0.0924], ["Ge", 0.1199, 0.3749, 0.0544], ["Ge", 0.3853, 0.1318, 0.0364], ["Ge", 0.131, 0.8747, 0.0374], ["Ge", 0.377, 0.6242, 0.039], ["Ge", 0.6163, 0.3584, 0.0464], ["Ge", 0.8773, 0.125, 0.0494], ["Ge", 0.623, 0.8903, 0.044], ["Ge", 0.8713, 0.622, 0.0524], ["Ge", 0.9845, 0.2709, 0.0067], ["Ge", 0.2819, 0.9774, 0.9856], ["Ge", 0.0055, 0.7202, 0.0024], ["Ge", 0.2073, 0.51, 0.004], ["Ge", 0.5318, 0.2365, 0.9814], ["Ge", 0.7386, 0.0345, 0.998], ["Ge", 0.4991, 0.7726, 0.9946], ["Ge", 0.7679, 0.4738, 0.0098], ["O", 0.2524, 0.8849, 0.6779], ["O", 0.953, 0.3753, 0.8901], ["O", 0.7177, 0.3218, 0.7153], ["Y", 0.1848, 0.5649, 0.5549], ["O", 0.3741, 0.546, 0.711], ["Y", 0.8356, 0.2305, 0.9165], ["O", 0.0665, 0.5478, 0.7719], ["O", 0.7049, 0.0641, 0.7848], ["Y", 0.9353, 0.5867, 0.7226], ["O", 0.2686, 0.7613, 0.7744], ["Y", 0.8836, 0.0454, 0.8251], ["O", 0.6192, 0.168, 0.5929], ["O", 0.0111, 0.3974, 0.7011], ["O", 0.5009, 0.3763, 0.958], ["O", 0.0902, 0.5979, 0.9795], ["O", 0.7617, 0.7649, 0.5258], ["O", 0.3779, 0.8556, 0.9679], ["Y", 0.1324, 0.943, 0.8715], ["O", 0.9957, 0.1645, 0.5653], ["Y", 0.1763, 0.0628, 0.6587], ["Y", 0.3513, 0.6191, 0.6469], ["Y", 0.1424, 0.8722, 0.742], ["Y", 0.8736, 0.2175, 0.7103], ["Y", 0.6595, 0.3986, 0.6484], ["O", 0.9868, 0.7848, 0.6992], ["O", 0.9612, 0.1822, 0.7743], ["O", 0.6861, 0.1746, 0.9751], ["O", 0.8477, 0.3061, 0.6339], ["Hf", 0.1354, 0.1521, 0.7874], ["Hf", 0.6766, 0.45, 0.759], ["O", 0.1304, 0.1312, 0.4866], ["O", 0.1593, 0.0659, 0.7298], ["O", 0.3042, 0.2604, 0.5064], ["O", 0.9973, 0.5677, 0.5229], ["O", 0.4722, 0.1347, 0.9426], ["Y", 0.9201, 0.5512, 0.9189], ["O", 0.9525, 0.8874, 0.8763], ["O", 0.7495, 0.7416, 0.6302], ["O", 0.3679, 0.1193, 0.6672], ["O", 0.1704, 0.2349, 0.6278], ["O", 0.2537, 0.7815, 0.8742], ["Hf", 0.3776, 0.1038, 0.8895], ["O", 0.9972, 0.0159, 0.6454], ["O", 0.5305, 0.6923, 0.8566], ["O", 0.4649, 0.9424, 0.8762], ["O", 0.988, 0.1332, 0.8726], ["O", 0.413, 0.6037, 0.9267], ["Y", 0.2949, 0.8577, 0.5623], ["Hf", 0.3619, 0.2917, 0.6334], ["O", 0.8799, 0.3788, 0.9844], ["O", 0.3622, 0.8781, 0.4885], ["Y", 0.2006, 0.4617, 0.7293], ["O", 0.1734, 0.0039, 0.5784], ["O", 0.4943, 0.3771, 0.5935], ["Y", 0.1814, 0.6279, 0.8326], ["O", 0.1253, 0.3148, 0.8203], ["O", 0.7216, 0.5458, 0.6954], ["O", 0.3498, 0.1904, 0.5799], ["Hf", 0.0759, 0.7197, 0.6445], ["O", 0.8167, 0.5636, 0.7778], ["O", 0.9779, 0.9483, 0.5121], ["Y", 0.0372, 0.3805, 0.6296], ["Hf", 0.6028, 0.0034, 0.836], ["O", 0.2418, 0.0213, 0.9307], ["Hf", 0.5385, 0.5292, 0.5659], ["O", 0.7096, 0.3724, 0.8973], ["O", 0.3847, 0.6131, 0.568], ["O", 0.5755, 0.7566, 0.9444], ["O", 0.4966, 0.427, 0.51], ["O", 0.9673, 0.8117, 0.6008], ["O", 0.2116, 0.7189, 0.6038], ["Hf", 0.362, 0.437, 0.9187], ["O", 0.7922, 0.9685, 0.9502], ["O", 0.5187, 0.0333, 0.5213], ["O", 0.5755, 0.6026, 0.7698], ["Hf", 0.4219, 0.7715, 0.8972], ["Y", 0.9539, 0.4335, 0.819], ["Hf", 0.82, 0.8307, 0.9092], ["Y", 0.6132, 0.9815, 0.5892], ["O", 0.4933, 0.0224, 0.7289], ["O", 0.1548, 0.6195, 0.6883], ["O", 0.7962, 0.0438, 0.7048], ["O", 0.6143, 0.93, 0.662], ["O", 0.8078, 0.0095, 0.59], ["O", 0.0076, 0.5877, 0.8586], ["Y", 0.8471, 0.6524, 0.5748], ["Y", 0.5, 0.236, 0.5378], ["O", 0.3153, 0.2704, 0.8922], ["O", 0.4335, 0.9027, 0.6073], ["O", 0.4949, 0.1586, 0.8408], ["O", 0.0677, 0.9708, 0.8014], ["O", 0.9978, 0.5759, 0.6198], ["O", 0.0186, 0.2094, 0.9562], ["Y", 0.3421, 0.3622, 0.8219], ["O", 0.2822, 0.2692, 0.7575], ["O", 0.7429, 0.5542, 0.9621], ["O", 0.6036, 0.6202, 0.4917], ["O", 0.1357, 0.3777, 0.56], ["Hf", 0.6397, 0.6964, 0.6767], ["O", 0.7712, 0.6648, 0.8837], ["Y", 0.8455, 0.9001, 0.6611], ["O", 0.9286, 0.7405, 0.9524], ["Hf", 0.4277, 0.9379, 0.6736], ["O", 0.2476, 0.4808, 0.871], ["O", 0.732, 0.8954, 0.8555], ["O", 0.7346, 0.7976, 0.7216], ["Hf", 0.4081, 0.6572, 0.7569], ["O", 0.2348, 0.0959, 0.8431], ["O", 0.2095, 0.721, 0.5123], ["Hf", 0.1778, 0.2071, 0.5569], ["Y", 0.8042, 0.205, 0.5746], ["O", 0.4908, 0.3241, 0.6778], ["O", 0.5436, 0.5864, 0.6347], ["O", 0.5362, 0.3439, 0.7829], ["Hf", 0.6576, 0.9573, 0.7347], ["O", 0.6973, 0.2293, 0.512], ["O", 0.7581, 0.3634, 0.8087], ["O", 0.5841, 0.8714, 0.7899], ["O", 0.4948, 0.4166, 0.8676], ["Hf", 0.6268, 0.2975, 0.8466], ["Y", 0.1161, 0.2694, 0.8934], ["Y", 0.611, 0.5534, 0.9102], ["O", 0.312, 0.5311, 0.7893], ["O", 0.2652, 0.4422, 0.6396], ["Hf", 0.9885, 0.984, 0.5772], ["O", 0.7223, 0.1433, 0.8648], ["Y", 0.686, 0.7177, 0.815], ["Y", 0.4572, 0.213, 0.733], ["O", 0.713, 0.5082, 0.5813], ["O", 0.874, 0.3744, 0.49], ["O", 0.2278, 0.4091, 0.9609], ["O", 0.4678, 0.7605, 0.6977]]}, "definitions": "The barrier for holes is the channel's valence edge less the insulator's, and that for electrons is the insulator's conduction edge less the channel's. By our own rule, the glass's valence edge passes over one filled level for every 20 anions, which in oxides usually puts it 0.2 to 0.7 eV under the highest, and with nitrogen can put it further. Its conduction edge passes over up to as many empty levels that are spread over fewer than ten atoms.", "run_times": ["r²SCAN and HSE06 on the channel's crystal in our DFT code (8 atoms): 44 s on 16 vCPUs (Intel Xeon).", "melt, quench and vibrations of the glass with PET-MAD, 6 runs (100 atoms): 817 to 2,435 s each on 4 vCPUs (AMD EPYC, Intel Xeon).", "r²SCAN relaxation of the glass in our DFT code, 6 runs (100 atoms): 162 to 617 s each on 16 vCPUs (AMD EPYC, Intel Xeon).", "levels of the glass in our DFT code, once with HSE06 and twice with dielectric-dependent PBE0, 6 runs (100 atoms): 438 to 1,400 s each on 16 vCPUs (AMD EPYC, Intel Xeon).", "melt and quench of the insulator on the channel with PET-MAD, 10 runs (220 atoms): 492 to 1,293 s each on 16 vCPUs (AMD EPYC, Intel Xeon).", "r²SCAN relaxation of the stack in our DFT code, 10 runs (220 atoms): 246 to 796 s each on 16 vCPUs (AMD EPYC, Intel Xeon)."]}